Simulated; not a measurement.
{"formula": "TiFeRuSi", "space_group": "F-43m", "property": "point defect", "of": {"defect": "Ga on Si's site"}, "method": {"name": "HSE06 supercell at one k-point, with the atoms held where r²SCAN left them after a search in PBEsol, and corrected for its size", "program": "VASP 6.6.1, with our DFT code for the band gap and the permittivities, and pydefect 0.10.1 for the correction"}, "notes": ["Charges from +1 to −1 were calculated, in a supercell of 64 atoms whose images lie 10.1 Å apart. There, at one mean-value k-point, away from Γ, VASP relaxed seven defect structures with PBEsol, and then, with r²SCAN, the best at each charge that the defect held. A relaxation stops, often at its first step in the second functional, once it is predicted to gain under 4 meV more in the first or 8 meV in the second, and that gain is counted. One that runs out of steps may have up to 50 meV left. The size correction (after Kumagai and Oba) uses a static permittivity of 52.", "This method can miss carriers that trap themselves on low-spin Co in its oxides, so it may miss one on Fe and Ru here, and a shallow level may in truth be deep.", "Only the nearest neighbours are listed, so longer bonds may be left out.", "A shallow level's depth isn't the hybrid's own, since the model takes its mass and permittivity from the study in r²SCAN. HSE06 may make the gap of a non-magnetic compound of Fe far too wide, as it does pyrite's by over 1 eV, so levels may lie nearer one edge or both than is given.", "The remaining notes are on the crystal's structure and ground state.", "r²SCAN puts the magnetic metals Cr, Fe and Co too low in energy beside many of their compounds, so one that has been made can seem unstable, most of all where that element is among its competing phases.", "In an intermetallic compound, boride, carbide or silicide of a transition metal, the gap in r²SCAN can be too wide as well as too narrow."], "caution": "Some of these results are doubtful; see the notes after them.", "structure": {"cell": {"a": 5.821}, "sites": [["Ti", "4a", 0, 0, 0], ["Fe", "4c", 0.25, 0.25, 0.25], ["Ru", "4d", 0.75, 0.75, 0.75], ["Si", "4b", 0.5, 0.5, 0.5]], "relaxed_in": "r²SCAN", "starting_structure": "a calculated one from the Open Quantum Materials Database"}, "values": {"host_band_gap_eV": 1.37, "stable_charges": [0, -1], "transition_levels": [{"charges": "0/-1", "above_valence_band_eV": 0.0, "below_conduction_band_eV": 1.37, "kind": "shallow acceptor"}]}, "ground_state": {"method": "r²SCAN", "program": "our DFT code", "energy_above_hull_meV_per_atom": 39, "magnetic_order": "none"}, "notes_on_the_results": {"notes": ["VASP then ran HSE06 on two of the defect's structures and on the perfect cell, with the atoms held. Those are the states that were stable in r²SCAN or might become so, and the hybrid hasn't tested any other charge. The valence-band top is the perfect cell's highest level, moved by r²SCAN's step from its k-point to the true top, and the gap of 1.4 eV is HSE06's by our DFT code.", "As the Fermi level rises through the gap, the defect's charge goes from 0 to −1. (0/−1) is shallow: no deeper state of its hole was found, and a hydrogen-like model with a calculated band mass of 0.43 free-electron masses binds it by under 0.01 eV. No positive state was found to be stable in the gap.", "Counting from the valence-band top, the study from r²SCAN's energies, in the same gap, has (0/−1) shallow, under 0.01 eV from the valence-band top by a hydrogen-like model.", "At a charge of −1, it has 4 Fe at 2.56 Å, 4 Ru at 2.56 Å and 6 Ti at 2.90 Å, where Si had 4 Fe at 2.52 Å, 4 Ru at 2.52 Å and 6 Ti at 2.91 Å.", "In HSE06 some of the charge is in a band at a charge of 0, so that state is left out.", "These further numbers aren't settled. A state at a charge of 0 isn't counted, since some of the charge is in a band. If it is counted, then by HSE06's own states, at 0 and −1, (0/−1) lies 0.23 eV inside the valence band. The energy of so spread a hole depends on the cell. At its one k-point, the perfect crystal's highest filled level lies 0.47 eV below the valence-band top, and the hole gains up to 0.17 eV by exchange with itself."], "on_the_method": {"known_error": "Only two deep acceptors' levels were checked, which were 0.06 and 0.13 eV deeper than measured."}}, "run_times": {"this_property": ["Our DFT code, r²SCAN single point (4 atoms, 6×6×6 k-mesh): 5 s on 4 vCPUs (AMD EPYC).", "Our DFT code, HSE06 single point with band energies (4 atoms, 7×7×7 k-mesh, bands at 2 k-points): 20 s on 16 vCPUs (AMD EPYC).", "Our DFT code, r²SCAN single point with band energies (4 atoms, 7×7×7 k-mesh, bands at 4 k-points): 5 s on 4 vCPUs (AMD EPYC).", "Our DFT code, r²SCAN DFPT Γ-point phonons, permittivity and Born charges with their ground state (4 atoms, 9×9×9 k-mesh, further k-points of its own for the field's response): 31 s on 4 vCPUs (AMD EPYC).", "pydefect, finite-size charge corrections, 7 runs: 2 to 3 s each on 4 vCPUs (AMD EPYC), summing to 17 s.", "Its runs, timed or not, include those on the perfect crystal, and the semilocal search for the defect's structures."]}}